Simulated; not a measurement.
{"formula": "CdSO4", "space_group": "Cmcm", "property": "Bader charges", "method": {"name": "r²SCAN, with Bader's analysis of the density", "program": "our DFT code", "known_error": "In our tests on over 100 crystals, our DFT code's and VASP's mean charges of an element differed by 0.01 e in the median, and by about 0.3 e at most, in perchlorates, where our DFT code's match a calculation with all the electrons."}, "notes": ["A Bader charge is not an oxidation state: in a salt it's usually smaller, and in an alloy it also counts how the atoms share the space.", "Our own script averages the atoms' charges, and gives any maximum of the density on a bond between two like atoms of a non-metal or metalloid to those atoms.", "The remaining notes are on the crystal's structure and ground state.", "The gap in r²SCAN is typically 20 to 30% too narrow, by our tests."], "values": {"mean_charges_e": {"Cd": 1.5, "S": 4.09, "O": -1.4}, "mean_basin_volumes_Å3": {"Cd": 14.3, "S": 3.6, "O": 15.0}}, "structure": {"cell": {"a": 5.346, "b": 8.223, "c": 7.178}, "sites": [["Cd", "4a", 0, 0, 0], ["S", "4c", 0, 0.36, 0.25], ["O", "8f", 0, 0.2644, 0.0783], ["O", "8g", 0.2274, 0.4673, 0.25]], "relaxed_in": "r²SCAN", "starting_structure": "a calculated one from the Materials Project"}, "ground_state": {"method": "r²SCAN", "program": "our DFT code", "energy_above_hull_meV_per_atom": 0, "magnetic_order": "none"}, "run_times": {"this_property": ["Our DFT code, r²SCAN single point with Bader charges (12 atoms, 240 k-points): 19 s on 4 vCPUs (AMD EPYC)."]}}